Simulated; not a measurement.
{"formula": "Ca2Zn(BO3)2", "space_group": "C2/m", "property": "spin–orbit splittings at the band edges", "method": {"name": "r²SCAN with spin–orbit coupling", "program": "dft", "known_error": "In our tests on 11 semiconductors with no atom heavier than tellurium, r²SCAN's split-off energies were typically 5% under the measured ones (in Carrier and Wei, arXiv:cond-mat/0403409), while its gaps are usually too narrow, and its spin splittings have had only one test against measurement (Sakano et al., arXiv:1205.3005)."}, "notes": ["The bands, and so the gap, were made self-consistent with spin–orbit coupling, with no atom moved.", "The crystal has an inversion, which with time reversal keeps every level twofold, so no band's spins are split.", "Coordinates of k are in the reciprocal axes of the conventional cell.", "The remaining notes are on the crystal's structure and ground state.", "The gap in r²SCAN is typically 20 to 30% too narrow, by our tests."], "structure": {"cell": {"a": 8.758, "b": 5.039, "c": 5.874, "beta": 117.71}, "sites": [["Ca", "4i", 0.2033, 0, 0.6842], ["Zn", "2a", 0, 0, 0], ["B", "4i", 0.4515, 0, 0.2409], ["O", "4i", 0.2772, 0, 0.1387], ["O", "8j", 0.0449, 0.2658, 0.2912]], "relaxed_in": "r²SCAN", "starting_structure": "a calculated one from the Open Quantum Materials Database"}, "values": {"r²SCAN_gap_without_the_coupling_eV": 4.82, "r²SCAN_gap_with_the_coupling_eV": 4.81, "valence_top_at": "zone-boundary point k = (1, 0, 0)", "conduction_bottom_at": "Γ", "valence_spin_splitting_meV": 0, "valence_spin_splitting_coefficient_α_eV_Å": 0, "conduction_spin_splitting_meV": 0, "conduction_spin_splitting_coefficient_α_eV_Å": 0}, "ground_state": {"method": "r²SCAN", "program": "dft", "energy_above_hull_meV_per_atom": 44, "magnetic_order": "none"}, "notes_on_the_results": {"notes": ["Without the coupling, neither edge is a threefold level that lies clear of the other bands, so no split-off energy is given."]}, "run_times": {"this_property": ["r²SCAN+SOC single point with band energies (11 atoms, 100 k-points, with a search for the band edges over many further k-points): 9 s on 16 vCPUs (AMD EPYC)."]}}